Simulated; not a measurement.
{"material": "LaRh₂ on GaN(000-1)", "family": "contacts to nitride semiconductors", "design": {"semiconductor": "GaN", "face": "(000-1)", "contact": "LaRh2"}, "name": "LaRh₂ on GaN(000-1)", "semiconductor": "GaN", "semiconductor_face": "(000-1)", "contact": "LaRh2", "contact_structure": "relaxed from COD 1539384", "contact_space_group": "Fd-3m", "spin": "none, so any magnetic order is left out", "terminating_element": null, "segregated_element": null, "method": "Periodic cells of alternating semiconductor and contact, each with two interfaces and its own orientation of the contact, which takes the strain. The learned potential PET-MAD chose each cell's endings and arrangement. Our DFT code then relaxed all but the semiconductor's middle in r²SCAN (PAW, 480 eV). A barrier joins r²SCAN's Fermi level to the bulk's HSE06 band edges through the electrostatic potential in that middle, with spin–orbit coupling in the valence edge. It is the named face's, and the interface energy is the mean of that face's and the opposite one's. The interface energy is against the bulk semiconductor and the strained contact, whose strain energy is the learned potential's, at the chemical potentials given, which are in the middle of any range that is left free, and against the pure element for any added atoms. That with no reservoir has each cell at the potentials that favour it least, of those that the two crystals allow. A relaxation has settled once its forces are under 0.12 eV/Å and the next step promises under 0.03 eV, or once they are under 0.35 eV/Å and two steps have gained under 0.03 eV.", "check_against_measurements": {"summary": "This method failed its comparison with measurements on such contacts. Against published electron barriers of 13 contacts on GaN and AlN, it was 1.16 eV off (root mean square), though studies of n-type and p-type layers differ by more than that among themselves. Within one study, the difference between two contacts was 1.00 eV off, which is worse than the 0.42 eV of predicting none. AlGaN₂, BN, most compounds and interface energies are unchecked. That comparison came before the search was made to favour stoichiometric faces, and a rerun of most of its cases was still worse than predicting none. The calculated gaps of GaN and AlN are 3.15 and 5.61 eV, against a measured 3.43 (Liu et al., MRS Proceedings) and 6.02 (Physical Review B 82, 075208, 2010). So these values are this method's, and aren't known to be a real contact's.", "properties": {}}, "notes": ["with one cell, the barrier is that of the arrangement found, and another search could give a different one", "on this polar face the barrier is rough, as the potential's slope in the semiconductor's middle is followed in a straight line to the face", "every interface is clean and at 0 K; the search lets the outer 3 to 4 Å of each crystal mix, which for a reactive metal can take up most or all of the contact, as that may be only 11 Å thick", "the search is short and can miss the lowest arrangement, and the barriers have no image lowering or band bending", "the k-mesh is shifted to leave out the zone's centre, so states at a band's very edge aren't sampled; a negative barrier means that the Fermi level lies in the band, and its size is rough", "VASP supplied the band edges' small steps from the k-mesh to the true extrema, and the spin–orbit shift", "in choosing the cells, any more or less N than a stoichiometric face has was priced at whichever end of the semiconductor's range of chemical potentials favours it least", "the search could add or remove outer atoms, so the element that meets the contact needn't be the one that usually ends this face"], "electron_barrier_eV": 0.57, "hole_barrier_eV": 2.58, "hse06_band_gap_eV": 3.15, "interface_energy_J_per_m2": 0.87, "interface_energy_with_no_reservoir_J_per_m2": 1.2, "values_are": "means over the cells", "cells_without_a_result": 0, "barrier_standard_error_eV": 0.27, "barrier_standard_error_is": "from the 0.27 eV by which such a contact's cells usually scatter", "chemical_potentials_against_the_elements_eV": {"Ga": -0.65, "N": -0.65, "La": -1.1, "Rh": -0.55}, "cells": [{"contact_face": "(111)", "contact_strains_percent": [2.1, 2.1], "area_angstrom2": 26.4, "formula": "Ga26La7N26Rh12", "electron_barrier_eV": 0.57, "hole_barrier_eV": 2.58, "interface_energy_J_per_m2": 0.87, "rough_electron_barrier_at_the_opposite_face_eV": 1.38, "k_mesh": [6, 6, 1], "largest_force_eV_per_angstrom": 0.07, "relaxation_settled": true, "thickest_mixed_layer_angstrom": 0.0, "contact_atoms": 19, "contact_atoms_over_3.6_angstrom_from_the_semiconductors": 12, "structure_from_the_learned_potential": {"lattice_angstrom": [[4.783, 2.761, 0.0], [-4.783, 2.761, 0.0], [1.813, -0.759, 36.524]], "species": ["Rh", "Rh", "Rh", "Ga", "Ga", "La", "N", "N", "N", "Ga", "Ga", "Ga", "N", "N", "Ga", "Ga", "Ga", "N", "N", "N", "Ga", "Ga", "Ga", "N", "N", "N", "Ga", "Ga", "Ga", "N", "N", "N", "Ga", "Ga", "Ga", "N", "N", "N", "Ga", "Ga", "Ga", "N", "N", "N", "Ga", "Ga", "Ga", "N", "N", "N", "Ga", "Ga", "Ga", "N", "N", "N", "La", "Rh", "La", "Rh", "Rh", "Rh", "La", "Rh", "La", "Rh", "Rh", "Rh", "La", "Rh", "La"], "cartesian_positions_angstrom": [[-3.254, 2.76, -13.065], [-0.813, 4.154, -13.058], [-0.865, 1.382, -12.814], [-1.57, 2.725, -10.788], [-0.019, 5.566, -10.798], [1.624, 2.792, -11.057], [-3.176, 3.435, -9.989], [-0.216, 3.821, -9.982], [1.599, 2.762, -7.544], [-3.186, 3.632, -8.08], [-0.041, 3.705, -8.077], [3.211, 3.69, -8.168], [-0.019, 5.533, -7.433], [-1.594, 2.733, -7.433], [-1.591, 2.753, -5.489], [-0.004, 0.005, -5.49], [1.601, 2.763, -5.532], [-3.187, 3.688, -4.88], [3.182, 3.677, -4.867], [0.008, 3.678, -4.881], [-3.188, 3.682, -2.917], [3.188, 3.682, -2.917], [0.0, 3.682, -2.917], [-1.594, 2.761, -2.277], [0.0, 0.0, -2.277], [1.594, 2.761, -2.277], [-1.594, 2.761, -0.32], [0.0, 0.0, -0.32], [1.594, 2.761, -0.32], [-3.188, 3.682, 0.32], [3.188, 3.682, 0.32], [0.0, 3.682, 0.32], [-3.188, 3.682, 2.277], [3.188, 3.682, 2.277], [0.0, 3.682, 2.277], [-1.594, 2.761, 2.917], [0.0, 0.0, 2.917], [1.594, 2.761, 2.917], [-1.592, 2.764, 4.861], [0.001, 0.002, 4.86], [1.595, 2.764, 4.86], [-3.188, 3.684, 5.511], [3.189, 3.683, 5.511], [0.001, 3.685, 5.515], [3.189, 3.682, 7.447], [1.595, 0.928, 7.447], [-0.001, 3.684, 7.454], [-1.6, 2.76, 8.098], [1.597, 2.766, 8.108], [0.002, 0.006, 8.109], [-1.602, 2.739, 10.023], [-4.73, 2.769, 10.033], [1.584, 2.795, 10.037], [-0.01, 3.667, 10.735], [1.601, 0.94, 10.779], [-1.576, 0.931, 10.781], [-1.484, 4.579, 12.552], [-2.888, 1.814, 12.726], [0.13, 1.84, 12.997], [0.236, 4.605, 14.851], [-2.21, 3.195, 14.927], [2.58, 3.237, 14.918], [0.231, 1.835, 16.476], [-1.348, 4.594, 17.065], [-2.95, 1.832, 17.553], [-0.544, 3.219, 19.227], [-0.547, 0.46, 19.243], [1.843, 1.84, 19.242], [-2.952, 1.872, 20.866], [0.257, 1.857, 21.414], [-1.38, 4.657, 22.029]]}, "structure_relaxed_in_r2scan": {"lattice_angstrom": [[4.783, 2.761, 0.0], [-4.783, 2.761, 0.0], [1.896, -0.757, 36.576]], "species": ["Rh", "Rh", "Rh", "Ga", "Ga", "La", "N", "N", "N", "Ga", "Ga", "Ga", "N", "N", "Ga", "Ga", "Ga", "N", "N", "N", "Ga", "Ga", "Ga", "N", "N", "N", "Ga", "Ga", "Ga", "N", "N", "N", "Ga", "Ga", "Ga", "N", "N", "N", "Ga", "Ga", "Ga", "N", "N", "N", "Ga", "Ga", "Ga", "N", "N", "N", "Ga", "Ga", "Ga", "N", "N", "N", "La", "Rh", "La", "Rh", "Rh", "Rh", "La", "Rh", "La", "Rh", "Rh", "Rh", "La", "Rh", "La"], "cartesian_positions_angstrom": [[-3.306, 2.748, -13.071], [-0.888, 4.146, -13.055], [-0.915, 1.37, -12.807], [-1.611, 2.749, -10.826], [-0.062, 5.558, -10.806], [1.536, 2.761, -11.153], [-3.207, 3.45, -9.999], [-0.228, 3.808, -9.986], [1.598, 2.762, -7.524], [-3.182, 3.639, -8.094], [-0.036, 3.707, -8.088], [3.219, 3.694, -8.164], [-0.006, 5.532, -7.428], [-1.591, 2.745, -7.431], [-1.593, 2.753, -5.496], [-0.004, 0.005, -5.495], [1.6, 2.763, -5.539], [-3.186, 3.689, -4.87], [3.182, 3.677, -4.86], [0.007, 3.678, -4.871], [-3.188, 3.682, -2.917], [3.188, 3.682, -2.917], [0.0, 3.682, -2.917], [-1.594, 2.761, -2.277], [0.0, 0.0, -2.277], [1.594, 2.761, -2.277], [-1.594, 2.761, -0.32], [0.0, 0.0, -0.32], [1.594, 2.761, -0.32], [-3.188, 3.682, 0.32], [3.188, 3.682, 0.32], [0.0, 3.682, 0.32], [-3.188, 3.682, 2.277], [3.188, 3.682, 2.277], [0.0, 3.682, 2.277], [-1.594, 2.761, 2.917], [0.0, 0.0, 2.917], [1.594, 2.761, 2.917], [-1.599, 2.763, 4.867], [-0.006, 0.001, 4.866], [1.587, 2.764, 4.867], [-3.195, 3.684, 5.508], [3.182, 3.682, 5.509], [-0.007, 3.685, 5.514], [3.177, 3.682, 7.457], [1.585, 0.926, 7.456], [-0.011, 3.684, 7.467], [-1.61, 2.76, 8.097], [1.586, 2.764, 8.101], [-0.009, 0.008, 8.105], [-1.612, 2.732, 10.045], [-4.745, 2.774, 10.05], [1.57, 2.781, 10.055], [-0.02, 3.671, 10.712], [1.589, 0.942, 10.775], [-1.599, 0.915, 10.766], [-1.456, 4.532, 12.58], [-2.714, 1.749, 12.753], [0.173, 1.809, 13.186], [0.279, 4.574, 14.888], [-2.166, 3.174, 15.011], [2.639, 3.197, 15.01], [0.29, 1.806, 16.62], [-1.268, 4.56, 17.139], [-2.879, 1.809, 17.615], [-0.494, 3.217, 19.321], [-0.498, 0.449, 19.305], [1.91, 1.833, 19.306], [-2.921, 1.872, 20.886], [0.297, 1.845, 21.467], [-1.34, 4.662, 22.036]]}}], "notes_on_the_results": {"notes": ["the search could add or remove atoms at the chemical potentials given, as if from a reservoir, and the interface energy includes what that gained; had the two crystals been their only source, with pure elements left over, the same cells would give 1.20 J/m², or less if those elements reacted in turn"]}, "run_times": ["structure search with the learned potential PET-MAD (71 atoms): 343 s on 16 vCPUs (AMD EPYC).", "r²SCAN relaxation in our DFT code (71 atoms): 319 s on 16 vCPUs (Intel Xeon).", "r²SCAN single point in our DFT code (71 atoms): 494 s on 16 vCPUs (Intel Xeon)."]}